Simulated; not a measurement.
{"series": "Selective deposition: a molecule's loss from a layer of butanal on bare Co(0001), by each co-reactant", "what_changes": "the co-reactant", "about": "These values are gathered from the members' own records, and the series may have further members that aren't given here. A pair of members is compared in the methods that have both. The methods disagree on it if two put it in opposite orders, each by more than any stated margin, and it's otherwise too close to tell if one is within that margin. Signs are counted likewise. A percentage is null where the mean size is within the margin. Agreement between methods doesn't show that they're right.", "quantities": [{"quantity": "the energy of the fastest reaction's top, from the reactants, in eV", "methods_and_checks": ["Each member is the first loss from one small, full layer, of a molecule from its better-held half (or of the nearest pairs, for a disulfide). A molecule's going back as it came is left out of the losses by heat. Which sorts were searched depends on what lies near those molecules, such as a proton of the face's, so a difference between members may be their packings' doing. A lower path, or another reaction altogether, may exist. Plane-wave PAW DFT on slabs in the DFT code. Learned potentials proposed the structures, r²SCAN+rVV10 converged them, and any other method is a single point on those. Energies have no zero-point terms. The fastest of the searched reactions is taken for each member, by transition-state theory at 250 °C and 10 Pa, so its sort can change along the series. No rate can exceed the gas's collisions with a site. A star marks what is bound to the surface, and an amorphous face is one small patch, whose sites may not be typical. A product can fall back until its by-product leaves, or until a further step uses it up, which is assumed to take a second. An H atom that splits off an arriving molecule on a metal is assumed not to return. This method's transition states missed our check against measurements: r²SCAN+rVV10 put 18 of 19, mostly of small molecules on silicon and metals, lower against the gas than experiments do, and was off by 0.38 eV on average (76% of their mean size, or 3.7 decades in a rate at 250 °C), and rev-vdW-DF2 by 0.30 eV (59%). A second check judged r²SCAN+rVV10's mean errors by pass marks that we fixed beforehand. Its measurements are mostly of small molecules, and its desorptions mostly of weakly bound ones, near 200 K. The 55 free-energy barriers to desorption from metals were 22% off, mostly too high, which passes, but is no better than guessing one value for all (rev-vdW-DF2 was 30% off, mostly too low, and misses). Without Au and Ag r²SCAN+rVV10's error is 32%, which would miss. The 31 on bare oxides and graphite were 18% off, which passes (rev-vdW-DF2 was 29% off, and misses). The 20 prefactors of desorption were 1.5 decades off, mostly too high, which only just passes, but is no better than guessing one value for all. The 16 free-energy barriers to a first reaction on metals were 26% off, mostly too low, which misses (rev-vdW-DF2 was 26% off, mostly too low, and misses). The 14 free-energy barriers to a layer's decomposition on metals were 51% off, mostly too high, which misses, and is no better than guessing one value for all (rev-vdW-DF2 was 50% off, and misses). The worst was four times too high, in a perfect layer that left its fragments no free site, and 3 more layers gave no value. The 10 chances that a precursor reacts at a collision were 4.2 decades off, too high in 8, which misses, and is no better than guessing one value for all (rev-vdW-DF2 was 4.0 decades off, too high in 8, and misses). About half of those references are our estimates from the dose that saturates a face, whereas the calculation is for its best site. The 12 chances that H₂ or CH₄ reacts at a collision with a metal were 1.6 decades off, too high in 12, which passes (rev-vdW-DF2 was 1.0 decades off, too high in 10, and passes). The 43 full layers' densities were 27% off, which misses. On metals the outcome was right for 42 of 43 molecules that react on heating, and 18 of 27 that leave whole, which misses. Another 5 of its slowest cases hadn't ended. No rate was checked for a precursor of Mo, Ru or Hf, on a native oxide, or for any precursor on a layer. These are calculated steps on ideal slabs, and no forecast of whether or where a film grows, even where the methods agree. A rule that we built on such steps called 22 of 50 published cases of selective deposition rightly (44%), where always saying “no selectivity” gets 25."], "members": [{"member": "H₂ [hydrogen]", "note": "C₄H₇O* + H₂ → butanal + H*. Bonds changed as its surface was relaxed, so that may differ from its description. Its saddle is that of one stage of the reaction, and wasn't joined to the reactants and the product, so a higher one may lie on the way. Its cell is the wider one. The layer is crowded, in that its weakest molecule gains 0.4 eV less than a lone one in r²SCAN+rVV10. Any one molecule's loss can relieve that, so a fast loss may only thin the layer.", "r²SCAN+rVV10": 0.46, "rev-vdW-DF2": 0.08, "optB88-vdW": 0.19}, {"member": "H₂O [water]", "note": "C₄H₇O* + H₂O → butanal + OH*. A stretch of its way has no located saddle, and a higher one may lie there. Its cell is the wider one. The layer is crowded, in that its weakest molecule gains 0.4 eV less than a lone one in r²SCAN+rVV10. Any one molecule's loss can relieve that, so a fast loss may only thin the layer.", "r²SCAN+rVV10": 1.26, "rev-vdW-DF2": 1.33, "optB88-vdW": 1.34}], "agreement": {"margin": 0.03, "all methods": {"on_each_member's_sign": {"agree": 2, "disagree": 0}, "on_each_pair's_order": {"agree": 1, "disagree": 0}}, "rev-vdW-DF2 against r²SCAN+rVV10": {"on_each_member's_sign": {"agree": 2, "disagree": 0}, "on_each_pair's_order": {"agree": 1, "disagree": 0}, "mean_difference": -0.155, "mean_absolute_difference_as_percent_of_the_mean_size": 26.2, "mean_absolute_difference_in_changes_between_members_as_percent_of_their_mean_size": 56.3}, "optB88-vdW against r²SCAN+rVV10": {"on_each_member's_sign": {"agree": 2, "disagree": 0}, "on_each_pair's_order": {"agree": 1, "disagree": 0}, "mean_difference": -0.095, "mean_absolute_difference_as_percent_of_the_mean_size": 20.3, "mean_absolute_difference_in_changes_between_members_as_percent_of_their_mean_size": 43.8}}}, {"quantity": "the fastest reaction's effective free-energy barrier G at 250 °C and 10 Pa, in eV, such that its rate for a site is (kT/h) exp(−G/kT)", "methods_and_checks": ["Each member is the first loss from one small, full layer, of a molecule from its better-held half (or of the nearest pairs, for a disulfide). A molecule's going back as it came is left out of the losses by heat. Which sorts were searched depends on what lies near those molecules, such as a proton of the face's, so a difference between members may be their packings' doing. A lower path, or another reaction altogether, may exist. Plane-wave PAW DFT on slabs in the DFT code. Learned potentials proposed the structures, r²SCAN+rVV10 converged them, and any other method is a single point on those. Energies have no zero-point terms. The fastest of the searched reactions is taken for each member, by transition-state theory at 250 °C and 10 Pa, so its sort can change along the series. No rate can exceed the gas's collisions with a site. A star marks what is bound to the surface, and an amorphous face is one small patch, whose sites may not be typical. A product can fall back until its by-product leaves, or until a further step uses it up, which is assumed to take a second. An H atom that splits off an arriving molecule on a metal is assumed not to return. This method's transition states missed our check against measurements: r²SCAN+rVV10 put 18 of 19, mostly of small molecules on silicon and metals, lower against the gas than experiments do, and was off by 0.38 eV on average (76% of their mean size, or 3.7 decades in a rate at 250 °C), and rev-vdW-DF2 by 0.30 eV (59%). A second check judged r²SCAN+rVV10's mean errors by pass marks that we fixed beforehand. Its measurements are mostly of small molecules, and its desorptions mostly of weakly bound ones, near 200 K. The 55 free-energy barriers to desorption from metals were 22% off, mostly too high, which passes, but is no better than guessing one value for all (rev-vdW-DF2 was 30% off, mostly too low, and misses). Without Au and Ag r²SCAN+rVV10's error is 32%, which would miss. The 31 on bare oxides and graphite were 18% off, which passes (rev-vdW-DF2 was 29% off, and misses). The 20 prefactors of desorption were 1.5 decades off, mostly too high, which only just passes, but is no better than guessing one value for all. The 16 free-energy barriers to a first reaction on metals were 26% off, mostly too low, which misses (rev-vdW-DF2 was 26% off, mostly too low, and misses). The 14 free-energy barriers to a layer's decomposition on metals were 51% off, mostly too high, which misses, and is no better than guessing one value for all (rev-vdW-DF2 was 50% off, and misses). The worst was four times too high, in a perfect layer that left its fragments no free site, and 3 more layers gave no value. The 10 chances that a precursor reacts at a collision were 4.2 decades off, too high in 8, which misses, and is no better than guessing one value for all (rev-vdW-DF2 was 4.0 decades off, too high in 8, and misses). About half of those references are our estimates from the dose that saturates a face, whereas the calculation is for its best site. The 12 chances that H₂ or CH₄ reacts at a collision with a metal were 1.6 decades off, too high in 12, which passes (rev-vdW-DF2 was 1.0 decades off, too high in 10, and passes). The 43 full layers' densities were 27% off, which misses. On metals the outcome was right for 42 of 43 molecules that react on heating, and 18 of 27 that leave whole, which misses. Another 5 of its slowest cases hadn't ended. No rate was checked for a precursor of Mo, Ru or Hf, on a native oxide, or for any precursor on a layer. These are calculated steps on ideal slabs, and no forecast of whether or where a film grows, even where the methods agree. A rule that we built on such steps called 22 of 50 published cases of selective deposition rightly (44%), where always saying “no selectivity” gets 25."], "members": [{"member": "H₂ [hydrogen]", "note": "C₄H₇O* + H₂ → butanal + H*. Bonds changed as its surface was relaxed, so that may differ from its description. Its saddle is that of one stage of the reaction, and wasn't joined to the reactants and the product, so a higher one may lie on the way. In r²SCAN+rVV10 that rate is 10^-2.3 s⁻¹. Its cell is the wider one. The layer is crowded, in that its weakest molecule gains 0.4 eV less than a lone one in r²SCAN+rVV10. Any one molecule's loss can relieve that, so a fast loss may only thin the layer.", "r²SCAN+rVV10": 1.59, "rev-vdW-DF2": 1.21, "optB88-vdW": 1.32}, {"member": "H₂O [water]", "note": "C₄H₇O* + H₂O → butanal + OH*. A stretch of its way has no located saddle, and a higher one may lie there. In r²SCAN+rVV10 that rate is 10^-10.9 s⁻¹. Its cell is the wider one. The layer is crowded, in that its weakest molecule gains 0.4 eV less than a lone one in r²SCAN+rVV10. Any one molecule's loss can relieve that, so a fast loss may only thin the layer.", "r²SCAN+rVV10": 2.48, "rev-vdW-DF2": 2.55, "optB88-vdW": 2.56}], "agreement": {"margin": 0.05, "all methods": {"on_each_member's_sign": {"agree": 2, "disagree": 0}, "on_each_pair's_order": {"agree": 1, "disagree": 0}}, "rev-vdW-DF2 against r²SCAN+rVV10": {"on_each_member's_sign": {"agree": 2, "disagree": 0}, "on_each_pair's_order": {"agree": 1, "disagree": 0}, "mean_difference": -0.155, "mean_absolute_difference_as_percent_of_the_mean_size": 11.1, "mean_absolute_difference_in_changes_between_members_as_percent_of_their_mean_size": 50.6}, "optB88-vdW against r²SCAN+rVV10": {"on_each_member's_sign": {"agree": 2, "disagree": 0}, "on_each_pair's_order": {"agree": 1, "disagree": 0}, "mean_difference": -0.095, "mean_absolute_difference_as_percent_of_the_mean_size": 8.6, "mean_absolute_difference_in_changes_between_members_as_percent_of_their_mean_size": 39.3}}}]}